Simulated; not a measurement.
{"reaction": "Ga(hfac) → Ga + hfac", "what": "Loss of hfac from (hexafluoroacetylacetonato)gallium as a radical, in the gas", "ligands": {"hfac": "hexafluoroacetylacetonato"}, "about": "Each species is calculated as one uncharged molecule in vacuum, in its lowest form found, whatever its form in a real solid, liquid or vapour. Molecules are chosen to fill series, and some have never been made.", "series": ["Loss of hfac from M(hfac) as a radical, in the gas", "Loss of X from GaX as a radical, in the gas"], "method": {"program": "The DFT code, in Gaussian basis sets, with all electrons and scalar relativity (X2C).", "structures": "Shapes, conformers and spins were searched with the learned potential OrbMol-v2. The lowest few of each spin were then relaxed in PBE0-D3(BJ), which also gave the harmonic vibrations. That used x2c-TZVPPall on C and H, and the energies' basis on other atoms.", "energies": "Single points on those structures, each with a search for lower electronic states, in x2c-TZVPPall (quadruple zeta from K on) with added diffuse functions, and with no counterpoise correction. Open shells are unrestricted, and so is a singlet where that lowers it. Each species has the spin that is lowest in ωB97M-V, which is the main method. ωB97M(2) is a double hybrid.", "CCSD(T)": "On restricted Hartree–Fock orbitals, in x2c-TZVPPall, plus MP2's change on going to x2c-QZVPPall with added diffuse functions. Hf to Hg instead have cc-pwCVTZ-PP and cc-pwCVQZ-PP, with core potentials. The valence is correlated, with any shells just under it, and the rest is frozen. It isn't extrapolated to a complete basis.", "thermal_terms": "An ideal gas at 1 bar, of rigid rotors with PBE0-D3(BJ)'s unscaled harmonic vibrations. The entropy of modes under about 100 cm⁻¹ is damped by Grimme's formula. Only one conformer counts, so entropies and free energies of floppy molecules are rough. All the methods share these terms, and the spin–orbit shift.", "charges_and_bond_orders": "Intrinsic charges and spin populations come from the DFT code's own form of intrinsic atomic orbitals, and bond orders are Wiberg–Mayer indices in similar orbitals.", "spin_orbit_coupling": "Only degenerate radicals' first-order lowering is counted, from their PBE0 orbitals, or for a free atom from the DFT code's built-in PBE atom."}, "check_against_measurements": "This reaction counts as unchecked, as the check had too few cases like it. On 36 measured main-group bond enthalpies (nearly all to H, halogens or alkyls, and none of them to Ga or In), ωB97M-V is off by a mean of 10 kJ/mol (3.1%), and passes the marks that were set beforehand.", "check_of_the_search": "Of 139 random reactions that were searched again, with 2.5 times the effort and other random starts, 0 of 263 species and 2 of 32 saddles came out over 4 kJ/mol lower. The largest fall in a barrier was 41 kJ/mol (13%). The reaction enthalpies moved by a mean of 0.1 kJ/mol (0.04%). That leaves out 1 whose repeat hadn't ended.", "products_less_reactants": {"enthalpy_at_298_K_kJ_per_mol": {"ωB97M-V": 442.1, "PBE0-D3(BJ)": 439.5, "r²SCAN-D4": 445.4, "ωB97M(2)": 448.9, "CCSD(T)": 440.7}, "agreement": "The 5 values agree on its sign. They span 9 kJ/mol, or 2% of ωB97M-V's.", "its_parts_kJ_per_mol": {"ωB97M-V electronic energy": 454.4, "spin–orbit shift": -7.1, "PBE0-D3(BJ) zero-point energy": -7.8, "heating to 298 K": 2.7}, "PBE0-D3(BJ)_entropy_at_298_K_J_per_mol_K": 146, "ωB97M-V_Gibbs_energy_at_1_bar_kJ_per_mol": {"298 K": 399, "500 K": 368, "700 K": 337}, "D3(BJ)_dispersion's_part_of_PBE0's_value_kJ_per_mol": 7.2}, "the_broken_bond_in_PBE0-D3(BJ)": {"ligand": "hfac", "binds": "by 2 of its 2 possible donor atoms", "distances_Å": {"Ga–O": [2.09, 2.091]}, "sum_of_those_bonds'_orders": 0.9, "ligand's_intrinsic_charge_e": -0.49, "ligand's_Bader_charge_e": -0.78, "electronic_energy_to_part_the_unrelaxed_fragments_kJ_per_mol": 483, "their_relaxation_afterwards_kJ_per_mol": {"the rest": 0, "the ligand": -32}}, "ceilings_on_the_rate": {"method": "A rough ceiling, as no path was searched: the equilibrium constant, times the rate at which the two products would rejoin if every collision of hard spheres 5 Å across did so, and at most kT/h. A barrier to rejoining, a change of spin or the need to line up makes the real rate lower, perhaps by powers of ten. It's the forward rate alone, in the high-pressure limit, so a small molecule at a reactor's pressure can be far slower, and a surface far faster. The rates aren't checked against measurements, and an error of 10 kJ/mol changes one 8-fold at 300 °C. The methods share their entropies, whose error can be tenfold too, and isn't in the spread.", "200 °C": {"log10_of_the_rate_per_s": {"ωB97M-V": -31.3, "PBE0-D3(BJ)": -31.1, "r²SCAN-D4": -31.7, "ωB97M(2)": -32.1, "CCSD(T)": -31.2}, "spread_across_methods_in_powers_of_ten": 1.0, "in_ωB97M-V": {"set_by": "the products' parting", "ΔH_kJ_per_mol": 443, "log10_of_the_prefactor_of_exp(−ΔH/RT)_per_s": 17.6}}, "300 °C": {"log10_of_the_rate_per_s": {"ωB97M-V": -22.8, "PBE0-D3(BJ)": -22.6, "r²SCAN-D4": -23.1, "ωB97M(2)": -23.4, "CCSD(T)": -22.7}, "spread_across_methods_in_powers_of_ten": 0.9, "in_ωB97M-V": {"set_by": "the products' parting", "ΔH_kJ_per_mol": 444, "log10_of_the_prefactor_of_exp(−ΔH/RT)_per_s": 17.7}}, "400 °C": {"log10_of_the_rate_per_s": {"ωB97M-V": -16.8, "PBE0-D3(BJ)": -16.6, "r²SCAN-D4": -17.1, "ωB97M(2)": -17.3, "CCSD(T)": -16.7}, "spread_across_methods_in_powers_of_ten": 0.7, "in_ωB97M-V": {"set_by": "the products' parting", "ΔH_kJ_per_mol": 444, "log10_of_the_prefactor_of_exp(−ΔH/RT)_per_s": 17.7}}}, "species": [{"species": "Ga(hfac)", "name": "(hexafluoroacetylacetonato)gallium", "formula": "C5HF6GaO2", "spin": "singlet", "spins_tried": ["singlet", "triplet"], "starts_relaxed": {"by the learned potential": 30, "by DFT, until clearly higher": 4}, "in_PBE0-D3(BJ)": {"bonds_to_the_centre": [{"ligand": "hfac", "count": 1, "binds": "by 2 of its 2 possible donor atoms", "distances_Å": {"Ga–O": [2.09, 2.091]}, "sum_of_those_bonds'_orders": 0.9, "ligand's_intrinsic_charge_e": -0.49}], "angles_degrees": {"O–Ga–O": [83]}, "centre's_charge_e": {"intrinsic": 0.49, "Bader": 0.78}, "dipole_moment_D": 0.72, "highest_filled_level_eV": -7.71, "orbital_gap_eV": 4.8, "zero_point_energy_kJ_per_mol": 174.9, "entropy_at_298_K_J_per_mol_K": 484, "strongest_harmonic_infrared_bands_[cm⁻¹,km/mol]": [[1202, 492], [1239, 514], [1278, 501], [1502, 240], [1699, 492]], "atoms_Å": "Ga 0.000 0.000 0.000; F 2.874 -3.135 -3.393; C 2.140 -2.029 -3.270; F 2.889 -0.994 -3.645; F 1.110 -2.125 -4.110; C 1.628 -1.813 -1.835; O 0.936 -0.777 -1.700; C 1.963 -2.747 -0.860; C 1.527 -2.601 0.453; C 1.931 -3.667 1.486; F 0.842 -4.230 2.008; F 2.682 -4.635 0.959; F 2.623 -3.102 2.474; O 0.821 -1.683 0.929; H 2.570 -3.595 -1.126"}}, {"species": "Ga", "name": "gallium atom", "formula": "Ga", "spin": "doublet", "⟨S²⟩_in_ωB97M-V": 0.753, "spins_tried": ["doublet", "quartet"], "in_PBE0-D3(BJ)": {"centre's_intrinsic_spin_population": 1.0, "dipole_moment_D": 0.0, "highest_filled_level_eV": -3.76, "orbital_gap_eV": 1.87, "zero_point_energy_kJ_per_mol": 0.0, "entropy_at_298_K_J_per_mol_K": 169, "atoms_Å": "Ga 0.000 0.000 0.000"}}, {"species": "hfac", "name": "the neutral radical of the hexafluoroacetylacetonato ligand", "formula": "C5HF6O2", "smiles": "[O]C(=CC(=O)C(F)(F)F)C(F)(F)F", "spin": "doublet", "⟨S²⟩_in_ωB97M-V": 0.775}], "run_times": ["search over shapes, conformers and spins, with the learned potential OrbMol-v2, 2 runs (14 to 15 atoms): 67 to 109 s each on 4 vCPUs (AMD EPYC).", "PBE0-D3(BJ) relaxations and vibrations, in the DFT code, 2 runs (14 to 15 atoms): 222 to 594 s each on 8 vCPUs (AMD EPYC).", "single points in four functionals, with PBE0's charges and bond orders, in the DFT code, 2 runs (14 to 15 atoms): 73 to 231 s each on 8 vCPUs (AMD EPYC).", "PBE0-D3(BJ) relaxations and vibrations, in the DFT code (1 atoms): 8 s on 4 vCPUs (AMD EPYC).", "single points in four functionals, with PBE0's charges and bond orders, in the DFT code (1 atoms): 12 s on 4 vCPUs (AMD EPYC).", "CCSD(T) in a triple-zeta basis, and MP2 in a quadruple-zeta one, in the DFT code (15 atoms): 26 s on one H200.", "CCSD(T) in a triple-zeta basis, and MP2 in a quadruple-zeta one, in the DFT code (1 atoms): 7 s on 4 vCPUs (AMD EPYC).", "CCSD(T) in a triple-zeta basis, and MP2 in a quadruple-zeta one, in the DFT code (14 atoms): 47 s on one H100.", "PBE0-D3(BJ) single points of the two unrelaxed fragments, in the DFT code (14 atoms): 27 s on 8 vCPUs (AMD EPYC)."]}